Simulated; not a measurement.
{"material": "amorphous Si₆₄P₁₈Ti₁₈ oxide", "family": "silicate glasses and oxynitrides", "design": {"base": "Si", "second": "P", "second_percent": 18, "third": "Ti", "third_percent": 18, "fourth": null, "fourth_percent": 0, "nitrogen": 0}, "nominal_atomic_percent": {"O": 67.64, "P": 5.83, "Si": 20.71, "Ti": 5.83}, "method": "One cell of this glass, which learned potentials quenched from the melt and DFT then relaxed. One cell's values scatter about the glass's. Springs kept the hot anions from pairing. So fast a quench leaves more disorder than a real glass has, and the composition may really crystallise or unmix. VASP then calculated the cells in r²SCAN+rVV10 at one k-point, without spin. A cell counts as relaxed if no force is over 0.15 eV/Å. A learned potential proposes how the ions follow a strain or a field, and directions in which it slides are pinned. That can leave one cell's modulus a fifth too high. The moduli are Voigt's averages, an upper bound. Neighbours are counted within 1.32 times the cation's usual distance to its three nearest anions, and their means are over the cations. The mean bond length averages each kind of bond's median. The formation energy is from the elements' crystals and molecules, whose runs had their own cutoff and k-meshes, with no correction. The electrons' responses are plain r²SCAN's. The spectrum is of independent electrons on a finer mesh, with the empty bands raised by HSE06's shift. Tauc's line is fitted where α is 30,000 to 200,000 per cm, and no gap is given where it ends well below the cells' lowest transitions. The index is at 633 nm, from ε∞ in a finite field, with that spectrum's dispersion.", "check_against_measurements": {"summary": "Against measurements on dense films and bulk glasses of oxides and oxynitrides, this method's mean error, and its root-mean-square error in a change, were: density 1% low and 5% (45 cases); Young's modulus 18% low and 21% (29 cases); index 1% high and 3% (34 cases); dielectric constant κ 3% low and 37% (76 cases); Tauc gap 13% low and 23% (31 cases, and 1 with no value). Over amorphous materials of all sorts, they were 1% high and 2% for 50 bond lengths, and 1% high and 13% for 53 coordination numbers. No formation energy or thermal conductivity was compared.", "properties": {"density": {"bar": "met", "least_change_taken_as_resolved": "12%"}, "Young's modulus": {"bar": "missed, with an error in a change of 21% (23% among films), against a bar of 11% and 64% for predicting no change", "least_change_taken_as_resolved": "26%"}, "refractive index": {"bar": "missed, with an error in a change of 4.1% among films, against a bar of 3.5% and 19% for predicting no change", "least_change_taken_as_resolved": "7%"}, "dielectric constant κ": {"bar": "missed, with an error in a change of 37% (45% among films), against a bar of 15% and 90% for predicting no change", "least_change_taken_as_resolved": "57%"}, "Tauc gap": {"bar": "missed, with an error in a change of 23%, against a bar of 9% and 39% for predicting no change", "least_change_taken_as_resolved": "26%"}, "mean bond length": {"bar": "missed, with an error in a change of 2.7% among films, against a bar of 2% and 22% for predicting no change", "least_change_taken_as_resolved": "4%"}, "mean coordination number": {"bar": "missed, with an error in a change of 13% (15% among films), against a bar of 10% and 69% for predicting no change", "least_change_taken_as_resolved": "17%"}}}, "atoms_in_the_cell": {"O": 69, "P": 6, "Si": 21, "Ti": 6}, "density_g_per_cm3": 2.458, "youngs_modulus_gpa": 60.579, "mean_coordination": 4.152, "mean_bond_length_angstrom": 1.657, "formation_energy_ev_per_atom": -2.866, "bulk_modulus_gpa": 39.855, "shear_modulus_gpa": 24.296, "failures": [], "structure_from_the_learned_potential": {"cubic_cell_side_angstrom": 11.342, "positions_angstrom": {"O": [[3.847, 2.516, 9.406], [7.735, 8.267, 3.147], [1.804, 4.495, 1.458], [9.706, 9.945, 4.028], [0.551, 5.963, 6.655], [9.334, 7.959, 8.495], [6.942, 1.826, 3.324], [2.585, 4.922, 5.828], [9.177, 6.363, 6.439], [6.531, 10.438, 7.117], [2.067, 7.347, 5.179], [0.047, 6.804, 1.227], [2.074, 7.457, 8.259], [6.496, 1.704, 6.257], [9.021, 3.215, 10.239], [4.793, 8.034, 8.378], [5.216, 11.236, 3.176], [3.542, 9.256, 4.064], [5.706, 5.897, 9.738], [5.562, 0.847, 8.566], [10.828, 4.699, 11.297], [7.09, 6.311, 4.815], [3.586, 4.113, 11.147], [2.939, 9.461, 6.559], [7.909, 2.537, 1.21], [7.613, 4.183, 6.286], [4.249, 9.497, 1.569], [2.829, 7.216, 1.905], [9.558, 6.853, 10.85], [2.557, 11.161, 2.75], [0.135, 10.586, 10.777], [11.036, 7.752, 3.681], [9.972, 0.639, 6.366], [0.895, 5.432, 4.144], [9.732, 8.831, 1.707], [5.6, 7.011, 2.952], [2.203, 8.883, 0.073], [8.208, 8.777, 6.213], [11.064, 4.677, 8.682], [7.2, 7.894, 10.241], [2.431, 10.22, 9.284], [5.826, 8.685, 5.227], [0.607, 6.66, 10.165], [3.607, 4.772, 3.07], [0.486, 0.979, 1.826], [1.029, 9.735, 4.706], [10.527, 1.972, 8.509], [6.829, 6.205, 0.817], [4.659, 7.62, 11.297], [9.115, 9.498, 10.6], [6.766, 6.482, 7.387], [6.021, 3.391, 8.189], [5.439, 3.043, 1.701], [9.185, 6.245, 2.429], [7.241, 4.314, 2.882], [9.027, 0.726, 10.913], [2.47, 4.659, 8.987], [10.038, 10.928, 8.681], [10.7, 8.536, 6.195], [1.447, 2.84, 10.246], [4.356, 5.543, 7.591], [5.046, 3.851, 5.734], [2.386, 0.175, 0.286], [2.846, 2.013, 1.838], [7.248, 10.879, 4.758], [7.825, 10.812, 2.303], [6.551, 2.185, 10.479], [8.174, 1.072, 8.131], [4.524, 6.485, 5.238]], "P": [[2.784, 3.522, 9.992], [1.453, 5.944, 5.452], [1.919, 0.779, 1.678], [10.928, 6.186, 11.197], [9.738, 0.852, 7.787], [6.854, 2.993, 2.266]], "Si": [[10.267, 7.411, 2.304], [5.49, 2.298, 9.259], [1.736, 10.293, 10.741], [8.125, 2.115, 10.974], [10.899, 9.07, 4.66], [6.075, 6.922, 10.937], [8.694, 9.502, 2.795], [9.38, 7.921, 6.88], [9.937, 10.837, 10.319], [6.309, 3.272, 6.587], [4.173, 5.165, 6.05], [5.737, 7.244, 4.517], [7.692, 5.794, 6.242], [3.933, 10.306, 2.904], [8.782, 8.059, 10.012], [5.412, 6.537, 8.284], [6.8, 0.185, 3.357], [6.97, 9.664, 5.776], [2.383, 8.985, 5.138], [6.731, 0.636, 7.472], [3.485, 8.253, 0.874]], "Ti": [[1.157, 5.878, 8.52], [10.811, 3.357, 9.788], [2.093, 5.712, 2.615], [3.14, 8.863, 8.239], [3.563, 3.644, 1.658], [7.333, 6.325, 2.556]]}}, "structure_relaxed_by_dft": {"cubic_cell_side_angstrom": 11.354, "positions_angstrom": {"O": [[3.854, 2.529, 9.437], [7.726, 8.278, 3.131], [1.807, 4.502, 1.456], [9.705, 9.944, 4.035], [0.544, 5.977, 6.664], [9.344, 7.972, 8.505], [6.936, 1.83, 3.318], [2.581, 4.946, 5.843], [9.183, 6.374, 6.448], [6.533, 10.453, 7.128], [2.063, 7.361, 5.196], [0.031, 6.808, 1.217], [2.099, 7.449, 8.257], [6.498, 1.706, 6.272], [9.031, 3.226, 10.256], [4.806, 8.044, 8.395], [5.22, 11.247, 3.176], [3.537, 9.265, 4.059], [5.717, 5.895, 9.75], [5.566, 0.851, 8.585], [10.839, 4.707, 11.309], [7.099, 6.323, 4.821], [3.587, 4.136, 11.16], [2.953, 9.47, 6.565], [7.914, 2.548, 1.218], [7.612, 4.188, 6.293], [4.261, 9.494, 1.572], [2.819, 7.222, 1.911], [9.566, 6.859, 10.857], [2.567, 11.18, 2.729], [0.142, 10.587, 10.785], [11.056, 7.767, 3.677], [9.975, 0.619, 6.386], [0.898, 5.449, 4.157], [9.746, 8.847, 1.708], [5.61, 7.01, 2.95], [2.216, 8.89, 0.074], [8.211, 8.787, 6.222], [11.09, 4.663, 8.701], [7.206, 7.896, 10.255], [2.43, 10.219, 9.284], [5.83, 8.693, 5.233], [0.598, 6.664, 10.164], [3.611, 4.788, 3.069], [0.507, 1.0, 1.798], [1.028, 9.749, 4.713], [10.529, 1.972, 8.518], [6.843, 6.194, 0.819], [4.663, 7.603, 11.318], [9.123, 9.508, 10.614], [6.77, 6.489, 7.395], [6.014, 3.396, 8.198], [5.454, 3.059, 1.693], [9.191, 6.256, 2.435], [7.249, 4.312, 2.898], [9.046, 0.734, 10.936], [2.48, 4.667, 8.994], [10.047, 10.945, 8.703], [10.708, 8.543, 6.199], [1.456, 2.853, 10.268], [4.359, 5.551, 7.599], [5.043, 3.856, 5.741], [2.402, 0.171, 0.273], [2.867, 2.016, 1.809], [7.248, 10.891, 4.762], [7.832, 10.827, 2.305], [6.565, 2.187, 10.492], [8.185, 1.068, 8.149], [4.526, 6.493, 5.238]], "P": [[2.788, 3.535, 10.004], [1.45, 5.958, 5.465], [1.937, 0.783, 1.657], [10.931, 6.192, 11.199], [9.745, 0.847, 7.804], [6.86, 3.001, 2.27]], "Si": [[10.277, 7.422, 2.304], [5.494, 2.304, 9.278], [1.745, 10.296, 10.746], [8.135, 2.123, 10.992], [10.91, 9.08, 4.666], [6.087, 6.916, 10.952], [8.695, 9.51, 2.793], [9.385, 7.933, 6.889], [9.952, 10.848, 10.342], [6.308, 3.276, 6.597], [4.173, 5.176, 6.058], [5.741, 7.252, 4.519], [7.698, 5.801, 6.252], [3.938, 10.314, 2.899], [8.788, 8.067, 10.022], [5.418, 6.54, 8.297], [6.804, 0.186, 3.359], [6.971, 9.677, 5.786], [2.385, 8.997, 5.145], [6.737, 0.638, 7.489], [3.492, 8.25, 0.877]], "Ti": [[1.16, 5.879, 8.525], [10.824, 3.348, 9.807], [2.095, 5.712, 2.628], [3.154, 8.867, 8.244], [3.57, 3.655, 1.648], [7.34, 6.324, 2.557]]}}, "run_times": ["melt and quench on the learned potential PET-MAD-S 1.6 (with VASP's single points, to correct its pressure), 6 runs (99 to 102 atoms): 9,330 to 10,462 s each on 4 vCPUs (AMD EPYC).", "r²SCAN+rVV10 relaxation in VASP, 6 runs (99 to 102 atoms): 306 to 1,167 s each on 16 vCPUs (AMD EPYC, Intel Xeon).", "r²SCAN response to a field in VASP, 4 runs (102 atoms): 1,128 to 3,416 s each on 16 vCPUs (AMD EPYC, Intel Xeon).", "r²SCAN response to a field in VASP (again, by damped steps, as the Born charges had missed their sum rule), 3 runs (102 atoms): 1,083 to 2,686 s each on 16 vCPUs (AMD EPYC, Intel Xeon).", "r²SCAN+rVV10 force constants in VASP, 4 runs (102 atoms): 503 to 1,315 s each on 16 vCPUs (AMD EPYC, Intel Xeon).", "r²SCAN+rVV10 elastic constants in VASP, 6 runs (99 to 102 atoms): 741 to 1,839 s each on 16 vCPUs (AMD EPYC, Intel Xeon).", "HSE06 levels in VASP, 4 runs (102 atoms): 218 to 274 s each on 16 vCPUs (AMD EPYC, Intel Xeon).", "r²SCAN optical spectrum in VASP, 4 runs (102 atoms): 415 to 1,952 s each on 16 vCPUs (AMD EPYC, Intel Xeon)."]}